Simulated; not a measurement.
{"formula": "YAgS2", "space_group": "Pnma", "property": "electric field gradients and quadrupole couplings", "method": {"name": "r²SCAN", "program": "dft", "known_error": "In our tests on 74 crystals, 83 quadrupole couplings of various elements lay typically 10% from the measured ones, and within 25% four times in five, though small ones can be far off."}, "notes": ["The gradients are for atoms at rest. Vzz is the tensor's principal value of largest size. A coupling is the size of eQVzz/h, for the isotope's tabulated quadrupole moment Q (Stone, IAEA, INDC(NDS)-0833, 2021). A site's number counts its element's sites in the structure's order.", "The remaining notes are on the crystal's structure and ground state.", "r²SCAN puts Cu's and Ag's filled d levels too high, so such a compound's gap is typically 0.6 to 1.1 eV too narrow, and can close."], "values": {"sites": {"Ag": {"Vzz_1e21_V_per_m2": -11.2, "asymmetry": 0.37}, "Y": {"Vzz_1e21_V_per_m2": -1.38, "asymmetry": 0.52}, "S1": {"Vzz_1e21_V_per_m2": 4.35, "asymmetry": 0.57, "Vzz_axis": "at 22° to its shortest bond (to Ag)", "isotope": "33S", "quadrupole_coupling_size_MHz": 7.29, "highest_NQR_line_MHz": 3.84}, "S2": {"Vzz_1e21_V_per_m2": 4.89, "asymmetry": 0.23, "Vzz_axis": "towards a neighbouring Ag", "isotope": "33S", "quadrupole_coupling_size_MHz": 8.21, "highest_NQR_line_MHz": 4.14}}}, "structure": {"cell": {"a": 13.459, "b": 4.059, "c": 6.684}, "sites": [["Ag", "4c", 0.0718, 0.25, 0.0792], ["Y", "4c", 0.363, 0.25, 0.0108], ["S", "4c", 0.0369, 0.25, 0.713], ["S", "4c", 0.2205, 0.25, 0.301]], "relaxed_in": "r²SCAN", "starting_structure": "a guess, made by putting other elements into another crystal's structure, and relaxing or resizing it with learned potentials"}, "ground_state": {"method": "r²SCAN", "program": "dft", "energy_above_hull_meV_per_atom": 0, "magnetic_order": "none"}, "notes_on_the_results": {"notes": ["By Löwdin's projections, S1's p orbital along the axis of Vzz holds 1.60 electrons, and the two across it 1.67 each on average; S2's p orbital along the axis of Vzz holds 1.60 electrons, and the two across it 1.65 each on average. These counts move charge from anions to cations, so they compare only between sites with like neighbours, and to about 0.03 electron. In our tests an imbalance of under 0.2 electron followed the gradient poorly."]}, "run_times": {"this_property": ["r²SCAN single point with electric field gradients (16 atoms, 96 k-points): 20 s on 4 vCPUs (AMD EPYC).", "r²SCAN single point (16 atoms, 96 k-points): 24 s on 4 vCPUs (AMD EPYC).", "Together these used 2.9 vCPU-minutes."]}}